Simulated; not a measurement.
{"formula": "Y2VO5", "space_group": "P2_12_12_1", "property": "orbital make-up of the electronic states", "method": {"name": "r²SCAN+U (U = 1 eV on V), with Löwdin's projections of the states", "program": "our DFT code", "known_error": "In our tests on eleven compounds of Cr to Ni, VASP's U, which acts on other orbitals than our DFT code's, gave the d states 1 to 9 points more of the valence edge, in one made the lowest empty state another band's, and moved the d states' centre up by up to 0.4 eV and the anion's p down by up to 0.6 in the five where those were compared, while another choice of orbitals often changes a share by 10 to 60% of itself."}, "notes": ["Our DFT code projects the states on free atoms' orbitals, made orthogonal by Löwdin's method, and our own script averages over energy, so counts and shares are approximate.", "A shell's centre is the mean energy of the middle 80% of its filled states, over all its element's atoms, and its marks are the means around their 10% and 90% points. Its count includes its share of the bonds, so a formally empty shell has one too.", "What a shell has below the lowest energy that is counted, as in the 2s bands of N, O and F, is left out, so its count can be short.", "Energies are from the valence-band top, and states are counted down to −12 eV. A shell may have gaps between its marks, so its centre is a mean and needn't be a level. Weight in a distant band can pull a mark far out, and the centre too.", "The U lowers the filled states of the shell that it acts on and raises the empty ones, so these figures depend on its size.", "The shares of the highest filled and the lowest empty state are means over any states that are degenerate with them. Those within 0.3 eV can differ, since a flatter band nearby can outweigh that state.", "The rest of the states lies in shells that aren't named, such as most elements' outer s, or in no orbital, as between the atoms. Most metals' empty p shells aren't projected on, so their neighbours' counts and shares take in part of that weight.", "The d shell of Y is wide enough to take in part of the neighbours' states, so its weight in the filled states can be too high.", "The remaining notes are on the crystal's structure and ground state.", "r²SCAN+U can choose the wrong magnetic order, or give one to a crystal that really has none.", "A U can give moments to a compound with one d electron that really has none, as it does the metal SrVO₃, and VO₂, whose ions really pair.", "With a U, an order of the d orbitals can distort a crystal far more than it really does."], "caution": "The crystal's structure or ground state is in some doubt; see the notes after the results.", "values": {"filled_shells": {"Y 4d": {"electrons_per_atom": 1.1, "centre_eV": -3.91, "lower_mark_eV": -5.1, "upper_mark_eV": -2.4}, "V 3d": {"electrons_per_atom": 2.9, "centre_eV": -3.77, "lower_mark_eV": -5.8, "upper_mark_eV": -0.2}, "O 2p": {"electrons_per_atom": 4.9, "centre_eV": -3.51, "lower_mark_eV": -5.3, "upper_mark_eV": -2.0}}, "shares_within_0.3_eV_of_the_valence_band_top_percent": {"V 3d": 67, "O 2p": 28, "Y 4d": 3, "the rest": 2}, "shares_within_0.3_eV_of_the_conduction_band_bottom_percent": {"V 3d": 79, "O 2p": 16, "Y 4d": 2, "the rest": 3}, "shares_of_the_highest_filled_state_percent": {"V 3d": 65, "O 2p": 31, "Y 4d": 2, "the rest": 2}, "shares_of_the_lowest_empty_state_percent": {"V 3d": 79, "O 2p": 16, "Y 4d": 3, "the rest": 2}, "other_spins_edge_below_the_valence_band_top_eV": 1.6, "other_spins_edge_above_the_conduction_band_bottom_eV": 0.73, "top_and_bottom_have_opposite_spins": false}, "structure": {"cell": {"a": 3.552, "b": 7.454, "c": 15.397}, "sites": [["Y", "4a", 0.0008, 0.1096, 0.2592], ["Y", "4a", 0.0013, 0.122, 0.9217], ["V", "4a", 0.0267, 0.1243, 0.5787], ["O", "4a", 0.0004, 0.8479, 0.8499], ["O", "4a", 0.001, 0.3439, 0.1721], ["O", "4a", 0.0015, 0.4002, 0.9887], ["O", "4a", 0.0017, 0.493, 0.8241], ["O", "4a", 0.0031, 0.8397, 0.0443]], "relaxed_in": "r²SCAN+U (U = 1 eV on V)", "starting_structure": "a calculated one from the Alexandria database"}, "ground_state": {"method": "r²SCAN+U", "program": "our DFT code", "energy_above_hull_meV_per_atom": 52, "magnetic_order": "ferromagnetic", "kind_of_order_is_decided_in_this_method": false}, "notes_on_the_results": {"notes": ["The remaining notes are on the crystal's structure and ground state.", "The crystal's relaxation began in space group Pnma with 32 atoms in the primitive cell, and didn't keep that symmetry.", "The magnetic order is undecided, since the lowest states are too close to rank with confidence.", "The gap depends on the order: in r²SCAN+U and on the same k-points, another state, with opposed spins and no net moment, has a gap that is 0.06 eV wider.", "The electrons with a U may settle in several states, and this is the lowest that a search found in this cell."]}, "run_times": {"this_property": ["Our DFT code, r²SCAN+U single point with density of states (32 atoms, 84 k-points, 512-point k-mesh for the density of states, spin-polarised): 6.7 min on 16 vCPUs (AMD EPYC)."]}}